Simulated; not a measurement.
{"formula": "KCuHgF6", "space_group": "P312", "property": "band gap", "method": {"name": "HSE06, without phonons or spin–orbit coupling, but for the values that name the coupling", "program": "dft", "known_error": "In our tests on 44 magnetic insulators of 3d metals, HSE06 missed the measured gap, mostly an edge of absorption, by 0.7 eV on average, and was usually too wide."}, "notes": ["The least direct gap is taken within one spin.", "HSE06's band edges were sought on its k-mesh, at points where the ground state's bands lie at or near their edges, and where its own levels pointed to a narrower gap. So a place that symmetry doesn't fix is usually taken from those bands, and is only rough.", "Excitations within a partly filled d shell can absorb light far below this gap.", "That is with the moments along c, and is only an estimate, since a magnet's band edges may be other states in the two methods.", "Coordinates of k are in the reciprocal axes of the conventional cell.", "The remaining notes are on the crystal's structure and ground state.", "r²SCAN can choose the wrong magnetic order, or give one to a crystal that really has none."], "caution": "The crystal's structure or ground state is in some doubt; see the notes after the results.", "values": {"band_gap_eV": 3.45, "gap_type": "indirect", "valence_top_at": "near k = (0, 0, 0.31)", "conduction_bottom_at": "near k = (0.34, 0.32, 0.22)", "least_direct_gap_eV": 3.58, "least_direct_gap_at": "near k = (0.66, −0.32, 0.02)", "band_gap_with_spin_orbit_eV": 3.35}, "structure": {"cell": {"a": 5.67, "c": 5.396}, "sites": [["K", "1a", 0, 0, 0], ["Cu", "1d", "1/3", "2/3", 0.5], ["Hg", "1f", "2/3", "1/3", 0.5], ["F", "6l", 0.053, 0.3963, 0.3012]], "relaxed_in": "r²SCAN", "starting_structure": "a calculated one from the Alexandria database"}, "ground_state": {"method": "r²SCAN", "program": "dft", "energy_above_hull_meV_per_atom": 21, "band_gap_eV": 1.83, "band_gap_with_spin_orbit_eV": 1.73, "magnetic_order": "ferromagnetic", "kind_of_order_is_decided_in_this_method": false}, "notes_on_the_results": {"notes": ["Both edges belong to the minority spin.", "The gap with spin–orbit coupling is HSE06's, less the 0.10 eV that the coupling takes from the gap in r²SCAN on this structure.", "The remaining notes are on the crystal's structure and ground state.", "The magnetic order is undecided, since the lowest states are too close to rank with confidence.", "The gap depends on the order: in r²SCAN and on the same k-points, another state, with opposed spins and no net moment, has a gap that is 0.09 eV wider."]}, "run_times": {"this_property": ["HSE06 single point with band energies (9 atoms, 4×4×4 k-mesh, bands at 5 k-points, spin-polarised): 58 s on 16 vCPUs (Intel Xeon)."]}}